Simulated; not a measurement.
{"formula": "V2Pd8Ga", "space_group": "C2/m", "property": "relaxed structure and formation energy", "method": {"name": "r²SCAN", "program": "dft", "known_error": "On magnetic metals in our tests, it missed measured formation enthalpies by 0.08 eV per atom and volumes by 2% on average. Its competing phases and elements may have used any of our builds. Put on one zero, their energies agreed within 0.13 meV per atom in nine of ten, but about one magnetic run in fifty ended in another state."}, "notes": ["The hull is built from a list of measured and predicted phases of these elements, in the same method. Most of those were relaxed by a learned potential and then loosely by DFT, which in a few left the potential's cell as it was.", "In our tests the cohesive energies of 22 transition metals missed by 0.4 eV per atom on average, and a compound carries its elements' errors in proportion.", "The states at the Fermi level are averaged over about 0.1 eV.", "A label such as Pd1 counts that element's sites, in the structure's order.", "The formation energy is relative to bcc V, fcc Pd (ferromagnetic in r²SCAN, unlike the real metal; the moments lower that metal by about 10 meV per Pd atom) and α-Ga.", "Our list of phases has no other structure of this formula, so none was compared.", "A non-collinear magnetic order, of which none was calculated, may be lower.", "r²SCAN can give a metal moments that are too large, or that the real one lacks, and can choose the wrong order."], "values": {"formation_energy_eV_per_atom": -0.328, "energy_above_hull_meV_per_atom": 50, "cohesive_energy_eV_per_atom": 4.42, "band_gap_eV": 0.0, "states_at_fermi_level_per_eV_per_atom": 0.74, "unenhanced_sommerfeld_coefficient_mJ_per_K2_per_mol_of_atoms": 1.74, "density_g_per_cm3": 10.54, "volume_Å3_per_atom": 14.65, "magnetic_order": "antiferromagnetic", "kind_of_order_is_decided_in_this_method": true, "net_moment_μB_per_formula_unit": 0.0, "dimensions_of_bonding": 3, "is_polar": false, "nearest_neighbours_Å": {"V–Pd": 2.64, "Pd–Ga": 2.65}, "neighbours": {"V": "10 Pd at 2.64 to 2.74 Å and 2 V at 2.85 Å [cuboctahedron]", "Pd1": "3 V (2 at 2.70 and 1 at 2.73 Å), 8 Pd at 2.71 to 2.84 Å and 1 Ga at 2.80 Å [cuboctahedron]", "Pd2": "1 Ga at 2.65 Å, 3 V (1 at 2.67 and 2 at 2.74 Å) and 8 Pd at 2.70 to 2.80 Å [cuboctahedron]", "Pd3": "3 V (1 at 2.64 and 2 at 2.67 Å), 7 Pd at 2.70 to 2.84 Å and 2 Ga at 2.90 Å [cuboctahedron]", "Pd4": "2 Ga at 2.67 Å, 1 V at 2.71 Å and 9 Pd at 2.75 to 2.87 Å [cuboctahedron]", "Ga": "12 Pd at 2.65 to 2.90 Å [cuboctahedron]"}, "shortest_distances_of_other_pairs_Å": {"Ga–Ga": 3.93, "V–Ga": 3.94}, "lowest_mixture_of_other_formulas": [{"formula": "VPd3", "space_group": "I4/mmm", "share_of_atoms": 0.727, "formation_energy_eV_per_atom": -0.278, "structure_is_from": "the Materials Project"}, {"formula": "Pd2Ga", "space_group": "Pnma", "share_of_atoms": 0.273, "formation_energy_eV_per_atom": -0.645, "structure_is_from": "the Materials Project"}], "energy_above_that_mixture_meV_per_atom": 50}, "structure": {"cell": {"a": 13.93, "b": 3.928, "c": 6.064, "beta": 103.69}, "sites": [["V", "4i", 0.2764, 0, 0.354], ["Pd", "4i", 0.0965, 0, 0.4608], ["Pd", "4i", 0.1786, 0, 0.9191], ["Pd", "4i", 0.3527, 0, 0.7966], ["Pd", "4i", 0.4571, 0, 0.2599], ["Ga", "2a", 0, 0, 0]], "relaxed_in": "r²SCAN", "before_relaxation": {"source": "a calculated one from the Alexandria database", "space_group": "C2/m", "cell": {"a": 13.567, "b": 4.287, "c": 6.277, "beta": 114.28}, "sites": [["V", "4i", 0.3022, 0, 0.3422], ["Pd", "4i", 0.118, 0, 0.439], ["Pd", "4i", 0.1674, 0, 0.9192], ["Pd", "4i", 0.3294, 0, 0.7805], ["Pd", "4i", 0.4739, 0, 0.2644], ["Ga", "2a", 0, 0, 0]]}}, "notes_on_the_results": {"notes": ["DFT reaches this structure both by itself and after a learned potential has taken the relaxation's first steps. No distortion of lower symmetry was looked for, except any that an order of spins or orbitals brings, so the crystal may be unstable against one."]}, "run_times": {"relaxation_and_ground_state": ["The learned potential PET-OMat, first guess at the structure, which DFT may not use (11 atoms): 12 s on 4 vCPUs (Intel Xeon).", "r²SCAN single point, 3 runs (11 atoms): from 16 s (200 k-points, light settings) to 42 s (72 k-points, spin-polarised) on 4 vCPUs (Intel Xeon), summing to 81 s.", "r²SCAN single point, 28 runs (spin-polarised): from 7 s (11 atoms, 240 k-points, light settings) to 2.2 min (22 atoms, 320 k-points) on 16 vCPUs, summing to 17 min.", "r²SCAN relaxation, 4 runs (spin-polarised): from 12 s (11 atoms, 120 k-points, 2 steps) to 3.1 min (22 atoms, 5×5×5 k-mesh, 5 steps) on 16 vCPUs (Intel Xeon), summing to 4.7 min.", "r²SCAN single point with band energies, 2 runs (22 atoms, 320 k-points, spin-polarised): 3.9 min (bands at 210 k-points) and 4.7 min (bands at 211 k-points) on 16 vCPUs (Intel Xeon).", "Together these used 8.3 vCPU-hours."]}}